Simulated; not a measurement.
{"material": "amorphous Ge₃₀Te₃₆Se₃₄", "family": "selector and phase-change alloys", "design": {"base": "Ge", "second": "Se", "second_percent": 34, "third": "Te", "third_percent": 36, "fourth": null, "fourth_percent": 0}, "nominal_atomic_percent": {"Ge": 30.0, "Se": 34.0, "Te": 36.0}, "method": "One cell of this glass, which learned potentials quenched from the melt and DFT then relaxed. One cell's values scatter about the glass's. The melts were cooled under a load, which was chosen to bring six trial glasses near their measured densities. So fast a quench leaves more disorder than a real glass has, and the composition may really crystallise or unmix. VASP then calculated the cells in r²SCAN+rVV10 at one k-point, without spin. A cell counts as relaxed if no force is over 0.15 eV/Å. A learned potential proposes how the ions follow a strain or a field, and directions in which it slides are pinned. That can leave one cell's modulus a fifth too high. The moduli are Voigt's averages, an upper bound. Neighbours are counted within 0.4 Å of the sum of their covalent radii but not across four-membered rings, and their means are over the atoms. The mean bond length averages each kind of bond's median. The formation energy is from the elements' crystals and molecules, whose runs had their own cutoff and k-meshes, with no correction. The electrons' responses are plain r²SCAN's. The spectrum is of independent electrons on a finer mesh, with the empty bands raised by HSE06's shift. Tauc's line is fitted where α is 100,000 to 400,000 per cm. The index is at 1550 nm, from that spectrum alone. The index leaves out the defects' absorption, below the Tauc gap or under 0.25 eV in r²SCAN. A nearly gapless cell's index can be a fifth from the others'.", "check_against_measurements": {"summary": "Against measurements on chalcogenide films and glasses, this method's mean error, and its root-mean-square error in a change, were: density 3% low and 4% (32 cases, and 1 with no value); Young's modulus 14% low and 20% (32 cases); index 7% high and 11% (18 cases); dielectric constant κ 4% high and 24% (8 cases, and 2 with no value); Tauc gap 22% low and 29% (27 cases). Over amorphous materials of all sorts, they were 1% high and 2% for 50 bond lengths, and 1% high and 13% for 53 coordination numbers. Between like materials the Tauc gap did no better than predicting no change. There were too few cases to judge dielectric constant κ. No formation energy or thermal conductivity was compared.", "properties": {"density": {"bar": "met", "least_change_taken_as_resolved": "10%"}, "Young's modulus": {"bar": "missed, with an error in a change of 20%, against a bar of 13% and 44% for predicting no change", "least_change_taken_as_resolved": "22%"}, "refractive index": {"bar": "missed, with an error in a change of 11%, against a bar of 3.5% and 22% for predicting no change", "least_change_taken_as_resolved": "13%"}, "mean bond length": {"bar": "missed, with an error in a change of 2.7% among films, against a bar of 2% and 22% for predicting no change", "least_change_taken_as_resolved": "4%"}, "mean coordination number": {"bar": "missed, with an error in a change of 13% (15% among films), against a bar of 10% and 69% for predicting no change", "least_change_taken_as_resolved": "17%"}}, "failed": {"Tauc gap, between like materials": "an error in a change of 29%, against a bar of 9% and 24% for predicting no change"}}, "atoms_in_the_cell": {"Ge": 30, "Se": 34, "Te": 36}, "density_g_per_cm3": 4.915, "youngs_modulus_gpa": 20.499, "mean_coordination": 2.58, "mean_bond_length_angstrom": 2.528, "formation_energy_ev_per_atom": -0.068, "bulk_modulus_gpa": 15.765, "shear_modulus_gpa": 7.987, "failures": [], "structure_from_the_learned_potential": {"cubic_cell_side_angstrom": 14.676, "positions_angstrom": {"Ge": [[2.39, 0.659, 11.933], [11.967, 3.232, 11.481], [1.834, 0.002, 7.284], [2.346, 4.539, 5.857], [13.907, 8.906, 8.607], [10.394, 0.42, 13.939], [6.678, 11.18, 4.978], [2.686, 4.335, 13.116], [6.287, 1.726, 3.464], [14.492, 13.114, 13.795], [13.749, 13.371, 2.303], [5.949, 7.631, 3.156], [12.819, 5.31, 14.041], [4.981, 0.646, 9.835], [9.096, 11.799, 12.785], [5.912, 2.537, 12.689], [9.805, 4.443, 5.725], [7.592, 7.029, 6.454], [0.283, 11.466, 7.06], [4.052, 2.358, 4.414], [8.035, 2.198, 0.963], [3.571, 11.933, 5.598], [12.343, 4.813, 3.004], [8.084, 1.236, 6.847], [11.071, 2.67, 8.635], [0.237, 6.8, 14.124], [0.264, 1.891, 4.025], [1.236, 6.26, 10.408], [5.568, 10.752, 0.481], [12.462, 11.069, 11.66]], "Se": [[7.906, 0.352, 4.615], [1.324, 11.697, 4.943], [2.096, 5.643, 0.331], [7.394, 3.719, 2.697], [8.687, 13.339, 14.48], [2.388, 0.717, 3.854], [8.272, 3.051, 13.479], [4.291, 13.878, 11.654], [13.406, 11.196, 3.27], [3.157, 4.422, 3.6], [14.372, 13.552, 7.946], [13.322, 9.792, 6.449], [10.884, 10.319, 13.264], [9.498, 6.679, 5.019], [6.652, 2.186, 10.328], [11.272, 5.854, 1.084], [0.113, 14.512, 11.903], [7.64, 3.553, 6.268], [5.735, 6.355, 5.165], [12.142, 9.275, 10.157], [0.849, 4.255, 11.579], [14.539, 10.932, 12.824], [13.275, 2.608, 9.566], [10.51, 0.967, 7.132], [0.843, 7.939, 12.078], [4.604, 9.81, 5.689], [1.275, 10.118, 8.782], [9.874, 2.442, 10.678], [10.989, 3.184, 4.118], [11.044, 4.837, 7.703], [3.464, 12.739, 7.874], [12.386, 13.452, 0.273], [10.124, 1.311, 1.534], [13.293, 0.147, 4.132]], "Te": [[1.421, 13.414, 1.13], [14.533, 8.841, 1.019], [0.059, 3.264, 6.216], [11.848, 13.447, 10.757], [6.003, 6.198, 0.978], [11.087, 10.352, 2.605], [7.681, 9.528, 3.056], [3.61, 9.804, 11.422], [10.301, 9.805, 6.691], [7.419, 5.593, 8.623], [11.703, 5.95, 11.676], [6.058, 0.494, 1.222], [3.734, 9.0, 2.849], [14.408, 3.515, 2.046], [13.012, 2.706, 13.806], [8.985, 6.183, 12.384], [7.159, 10.03, 12.933], [3.237, 11.282, 13.727], [13.93, 6.294, 8.709], [2.555, 1.767, 9.523], [12.889, 6.856, 4.542], [4.184, 3.013, 6.933], [9.709, 12.572, 3.352], [2.561, 1.989, 14.181], [4.365, 8.326, 0.117], [10.253, 12.426, 6.155], [4.837, 13.018, 3.683], [5.943, 10.951, 10.603], [5.941, 14.321, 7.611], [3.543, 6.334, 9.123], [4.934, 5.152, 12.161], [0.601, 7.494, 3.343], [8.203, 7.741, 10.265], [2.343, 6.998, 6.695], [7.588, 9.476, 7.329], [9.214, 12.743, 10.356]]}}, "structure_relaxed_by_dft": {"cubic_cell_side_angstrom": 14.729, "positions_angstrom": {"Ge": [[2.386, 0.636, 11.987], [12.004, 3.237, 11.53], [1.874, 0.039, 7.285], [2.302, 4.585, 5.878], [13.989, 9.003, 8.675], [10.127, 0.676, 13.812], [6.714, 11.224, 5.006], [2.693, 4.343, 13.187], [6.264, 1.701, 3.552], [14.561, 13.197, 13.834], [13.865, 13.441, 2.268], [6.002, 7.651, 3.165], [12.894, 5.286, 14.146], [4.97, 0.618, 9.868], [9.15, 11.914, 12.794], [5.87, 2.51, 12.69], [9.816, 4.444, 5.719], [7.628, 7.032, 6.473], [0.295, 11.52, 7.043], [4.031, 2.335, 4.5], [8.027, 2.19, 1.057], [3.575, 11.934, 5.601], [12.372, 4.808, 3.032], [8.075, 1.247, 6.905], [11.089, 2.696, 8.661], [0.256, 6.8, 14.171], [0.271, 1.887, 4.037], [1.238, 6.265, 10.454], [5.618, 10.768, 0.515], [12.549, 11.17, 11.689]], "Se": [[7.908, 0.335, 4.671], [1.361, 11.523, 4.923], [2.147, 5.692, 0.345], [7.38, 3.707, 2.784], [8.678, 13.456, 14.474], [2.379, 0.674, 3.896], [8.256, 2.924, 13.554], [4.27, 13.9, 11.694], [13.468, 11.285, 3.276], [3.147, 4.385, 3.629], [14.434, 13.658, 7.805], [13.351, 9.871, 6.52], [10.974, 10.483, 13.322], [9.52, 6.683, 5.005], [6.668, 2.135, 10.367], [11.315, 5.853, 1.108], [0.121, 14.59, 11.922], [7.643, 3.563, 6.303], [5.765, 6.367, 5.172], [12.252, 9.299, 10.277], [0.819, 4.267, 11.671], [14.629, 11.021, 12.84], [13.283, 2.58, 9.598], [10.503, 0.955, 7.19], [0.889, 7.951, 12.125], [4.652, 9.822, 5.679], [1.275, 10.279, 8.852], [9.891, 2.517, 10.708], [10.99, 3.172, 4.114], [11.088, 4.84, 7.681], [3.453, 12.769, 7.874], [12.516, 13.641, 0.281], [10.166, 1.361, 1.462], [13.374, 0.128, 4.121]], "Te": [[1.499, 13.432, 1.084], [14.57, 8.848, 1.029], [0.019, 3.273, 6.228], [11.915, 13.511, 10.748], [5.996, 6.152, 1.033], [11.166, 10.429, 2.577], [7.736, 9.575, 3.057], [3.733, 9.752, 11.495], [10.313, 9.867, 6.842], [7.453, 5.622, 8.672], [11.787, 5.949, 11.771], [6.052, 0.481, 1.289], [3.77, 9.014, 2.812], [14.464, 3.547, 2.054], [12.983, 2.668, 13.877], [9.053, 6.179, 12.382], [7.263, 10.089, 12.984], [3.26, 11.242, 13.796], [14.022, 6.36, 8.723], [2.576, 1.808, 9.616], [12.939, 6.85, 4.559], [4.173, 3.133, 7.0], [9.737, 12.593, 3.372], [2.583, 1.978, 14.241], [4.433, 8.321, 0.08], [10.256, 12.475, 6.17], [4.811, 13.096, 3.726], [5.988, 11.055, 10.712], [5.917, 14.398, 7.601], [3.556, 6.341, 9.114], [4.939, 5.127, 12.177], [0.577, 7.499, 3.337], [8.313, 7.769, 10.273], [2.396, 7.056, 6.723], [7.591, 9.48, 7.362], [9.302, 12.744, 10.337]]}}, "run_times": ["melt and quench on a learned NEP in LAMMPS, and an anneal on PET-MAD-S 1.6, 6 runs (100 atoms): 1,313 to 1,369 s each on 4 vCPUs (AMD EPYC).", "r²SCAN+rVV10 relaxation in VASP, 6 runs (100 atoms): 339 to 1,335 s each on 16 vCPUs (AMD EPYC, Intel Xeon).", "r²SCAN response to a field in VASP, 4 runs (100 atoms): 1,326 to 4,994 s each on 16 vCPUs (AMD EPYC, Intel Xeon).", "r²SCAN+rVV10 force constants in VASP, 4 runs (100 atoms): 506 to 1,123 s each on 16 vCPUs (AMD EPYC, Intel Xeon).", "r²SCAN+rVV10 elastic constants in VASP, 6 runs (100 atoms): 893 to 1,297 s each on 16 vCPUs (AMD EPYC, Intel Xeon).", "HSE06 levels in VASP, 4 runs (100 atoms): 177 to 266 s each on 16 vCPUs (AMD EPYC).", "r²SCAN optical spectrum in VASP, 4 runs (100 atoms): 458 to 817 s each on 16 vCPUs (AMD EPYC, Intel Xeon)."]}